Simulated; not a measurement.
{"formula": "Al3O4F", "space_group": "Cc", "property": "Bader charges", "method": {"name": "r²SCAN, with Bader's analysis of the density", "program": "our DFT code", "known_error": "In our tests on over 100 crystals, our DFT code's and VASP's mean charges of an element differed by 0.01 e in the median, and by about 0.3 e at most, in perchlorates, where our DFT code's match a calculation with all the electrons."}, "notes": ["A Bader charge is not an oxidation state: in a salt it's usually smaller, and in an alloy it also counts how the atoms share the space.", "Our own script averages the atoms' charges, and gives any maximum of the density on a bond between two like atoms of a non-metal or metalloid to those atoms.", "The remaining notes are on the crystal's structure and ground state.", "The gap in r²SCAN is typically 20 to 30% too narrow, by our tests."], "values": {"mean_charges_e": {"Al": 2.6, "O": -1.71, "F": -0.94}, "mean_basin_volumes_Å3": {"Al": 3.2, "O": 12.6, "F": 11.6}}, "structure": {"cell": {"a": 9.597, "b": 4.775, "c": 6.665, "beta": 110.49}, "sites": [["Al", "4a", 0, 0.006, 0], ["Al", "4a", 0.1029, 0.489, 0.2036], ["Al", "4a", 0.3559, 0.0183, 0.2694], ["O", "4a", 0.0619, 0.3396, 0.4364], ["O", "4a", 0.1775, 0.1646, 0.1465], ["O", "4a", 0.3996, 0.1667, 0.5461], ["O", "4a", 0.4828, 0.3096, 0.2388], ["F", "4a", 0.287, 0.3383, 0.8327]], "relaxed_in": "r²SCAN", "starting_structure": "a calculated one from the Alexandria database"}, "ground_state": {"method": "r²SCAN", "program": "our DFT code", "energy_above_hull_meV_per_atom": 74, "magnetic_order": "none"}, "run_times": {"this_property": ["Our DFT code, r²SCAN single point with Bader charges (16 atoms, 288 k-points): 8 s on 16 vCPUs (AMD EPYC)."]}}